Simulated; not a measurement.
{"formula": "Cu2CdSnS4", "space_group": "Pmn2_1", "property": "point defect", "of": {"defect": "Dy on Cd's site"}, "method": {"name": "HSE06 supercell at one k-point, with the atoms held where r²SCAN left them after a search in PBEsol, and corrected for its size, with the 4f electrons of Dy held in the core, as many as Dy³⁺ has", "program": "VASP 6.6.1, with our DFT code for the band gap and the permittivities, and pydefect 0.10.1 for the correction", "known_error": "This sort of defect wasn't checked systematically, but donors' levels deeper than 0.1 eV were 0.3 eV from measured ones on average, and anion vacancies' 0.5 eV; any level at which the 4f shell of Dy gains or loses an electron is missing, and so is any charge that needs one."}, "notes": ["The 4f electrons of Dy are held in the core, so any band edge, level or trapping that they would bring is left out.", "Only the nearest neighbours are listed, so longer bonds may be left out.", "A shallow level's depth isn't the hybrid's own, since the model takes its mass and permittivity from the study in r²SCAN.", "The remaining notes are on the crystal's structure and ground state.", "r²SCAN puts Cu's and Ag's filled d levels too high, so such a compound's gap is typically 0.6 to 1.1 eV too narrow, and can close."], "caution": "Some of these results are doubtful; see the notes after them.", "structure": {"cell": {"a": 7.853, "b": 6.719, "c": 6.43}, "sites": [["Cu", "4b", 0.2504, 0.1677, 0], ["Cd", "2a", 0, 0.3335, 0.5015], ["Sn", "2a", 0, 0.6737, 0.9994], ["S", "2a", 0, 0.3235, 0.8981], ["S", "2a", 0, 0.6951, 0.3787], ["S", "4b", 0.257, 0.1477, 0.3573]], "relaxed_in": "r²SCAN", "starting_structure": "a guess, made by putting other elements into a known structure and scaling its cell"}, "values": {"host_band_gap_eV": 1.13, "stable_charges": [1, 0], "transition_levels": [{"charges": "+1/0", "above_valence_band_eV": 1.12, "below_conduction_band_eV": 0.01, "kind": "shallow donor"}]}, "ground_state": {"method": "r²SCAN", "program": "our DFT code", "energy_above_hull_meV_per_atom": 9, "magnetic_order": "none"}, "notes_on_the_results": {"notes": ["Charges from +1 to −1 were calculated, in a supercell of 64 atoms whose images lie 12.2 Å apart. There, at one mean-value k-point, away from Γ, VASP relaxed ten defect structures with PBEsol, and then, with r²SCAN, the best at each charge that the defect held. A relaxation stops, often at its first step in the second functional, once it is predicted to gain under 4 meV more in the first or 8 meV in the second, and that gain is counted. One that runs out of steps may have up to 50 meV left. The size correction (after Kumagai and Oba) uses a static permittivity of 10.8 to 11.8 by axis, from our DFT code's perturbation theory with r²SCAN. That functional gives this crystal a direct gap of only 0.33 eV, so the permittivity is a rough one, from a coarse k-mesh that avoids the points of high symmetry.", "VASP then ran HSE06 on three of the defect's structures and on the perfect cell, with the atoms held. Those are the states that were stable in r²SCAN or might become so, and the hybrid hasn't tested any other charge. The valence-band top is the perfect cell's highest level, moved by r²SCAN's step from its k-point to the true top, and the gap of 1.1 eV is HSE06's by our DFT code. These values leave out spin–orbit coupling, which narrows the ground state's gap by 0.02 eV.", "As the Fermi level rises through the gap, the defect's charge goes from +1 to 0. (+1/0) is shallow: no deeper state of its electron was found, and a hydrogen-like model with a calculated band mass of 0.13 free-electron masses binds it by roughly 0.014 eV. No negative state was found to be stable in the gap (though the crossing (+1/−1) lies only 0.09 eV inside the conduction band).", "Counting from the valence-band top, the study from r²SCAN's energies, in the same gap, has (+1/0) shallow, about 0.014 eV from the conduction-band bottom by a hydrogen-like model.", "At a charge of +1, it has 4 S at 2.59 to 2.63 Å, where Cd had 4 S at 2.55 Å.", "Another form of this crystal is 3 meV per atom lower, so this one may be unstable to a distortion that this supercell can't hold."]}, "run_times": {"this_property": ["Our DFT code, r²SCAN single point (16 atoms, 36 k-points): 21 s on 4 vCPUs (Intel Xeon).", "Our DFT code, HSE06 single point with band energies (16 atoms, 54 k-points, bands at 1 k-point): 5.2 min on 16 vCPUs (Intel Xeon).", "Our DFT code, r²SCAN single point with band energies (16 atoms, 64 k-points, bands at 4 k-points): 25 s on 4 vCPUs (Intel Xeon).", "Our DFT code, r²SCAN DFPT permittivity and Born charges with their ground state (16 atoms, 36 k-points): 6.5 min on 16 vCPUs (Intel Xeon).", "Our DFT code, r²SCAN DFPT Γ-point phonons with their ground state (16 atoms, 36 k-points): 57 min on 16 vCPUs (Intel Xeon).", "pydefect, finite-size charge corrections, 16 runs: 2 to 3 s each on 4 vCPUs, summing to 33 s.", "Its runs, timed or not, include those on the perfect crystal, and the semilocal search for the defect's structures."]}}